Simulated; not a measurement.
{"formula": "RaPbCl4", "space_group": "P4/mmm", "property": "spin–orbit splittings at the band edges", "method": {"name": "r²SCAN with spin–orbit coupling", "program": "dft", "known_error": "In our tests on 11 semiconductors with no atom heavier than tellurium, r²SCAN's split-off energies were typically 5% under the measured ones (in Carrier and Wei, arXiv:cond-mat/0403409), while its gaps are usually too narrow, and its spin splittings have had only one test against measurement (Sakano et al., arXiv:1205.3005)."}, "notes": ["The bands, and so the gap, were made self-consistent with spin–orbit coupling, with no atom moved.", "The crystal has an inversion, which with time reversal keeps every level twofold, so no band's spins are split.", "The ground state's gap with the coupling is from another run, whose band edges were sought in another way.", "The remaining notes are on the crystal's structure and ground state.", "Nearly all the compounds of Ra from which the hull is built are copies of like elements' compounds, so a missing competing phase is likelier than usual.", "Without spin–orbit coupling, the gap in r²SCAN+rVV10 of a halide of Tl or Pb is typically about 10% too narrow.", "With spin–orbit coupling a gap in r²SCAN+rVV10 is usually too narrow, so it needn't be nearer the real one than the gap without."], "values": {"r²SCAN_gap_without_the_coupling_eV": 3.67, "r²SCAN_gap_with_the_coupling_eV": 3.22, "valence_top_at": "R", "conduction_bottom_at": "Z", "valence_spin_splitting_meV": 0, "valence_spin_splitting_coefficient_α_eV_Å": 0, "conduction_spin_splitting_meV": 0, "conduction_spin_splitting_coefficient_α_eV_Å": 0}, "structure": {"cell": {"a": 5.081, "c": 7.281}, "sites": [["Ra", "1a", 0, 0, 0], ["Pb", "1d", 0.5, 0.5, 0.5], ["Cl", "4i", 0, 0.5, 0.2666]], "relaxed_in": "r²SCAN+rVV10", "starting_structure": "a guess, made by putting other elements into another crystal's structure, with its cell estimated from like compounds, by learned potentials and a fit to DFT's volumes"}, "ground_state": {"method": "r²SCAN+rVV10", "program": "dft", "energy_above_hull_meV_per_atom": 43, "magnetic_order": "none"}, "notes_on_the_results": {"notes": ["Without the coupling, neither edge is a threefold level that lies clear of the other bands, so no split-off energy is given."]}, "run_times": {"this_property": ["r²SCAN single point, 2 runs (6 atoms): 5 s (64 k-points) and 9 s (192 k-points) on 4 vCPUs (Intel Xeon).", "r²SCAN single point with band energies, 2 runs (6 atoms, 64 k-points): 7 s (bands at 41 k-points) and 7 s (bands at 7 k-points) on 4 vCPUs (Intel Xeon).", "r²SCAN+SOC single point with band energies (6 atoms, 64 k-points, with a search for the band edges over many further k-points): 49 s on 16 vCPUs (Intel Xeon).", "Together these used 15 vCPU-minutes."]}}